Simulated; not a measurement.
{"material": "amorphous Bi₄₆Ga₄₀Te₁₄ oxide", "nominal_atomic_percent": {"Bi": 17.9, "Ga": 15.56, "O": 61.09, "Te": 5.45}, "how_its_cells_were_made": "The learned potential PET-MAD-S 1.6 cooled 6 melts of about 101 atoms (starting temperature 3500 to 4000 K) at 77 to 89 K/ps, with its pressure corrected to DFT's, to 45% of their starting temperature, and then to 300 K in a few ps. VASP, in r²SCAN+rVV10 without spin, then relaxed each glass's atoms and volume at 0 K. Springs kept the hot anions from pairing. So fast a quench leaves more disorder than a real glass has, and the composition may really crystallise or unmix.", "cell": "Number 3 of 6. One cell's values scatter about the glass's.", "atoms_in_the_cell": {"Bi": 18, "Ga": 16, "O": 61, "Te": 5}, "structure": {"method": "A learned potential's quench, last relaxed in r²SCAN+rVV10 by our DFT code.", "cubic_cell_side_angstrom": 11.541, "positions_angstrom": {"Bi": [[1.37, 0.26, 1.57], [7.4, 6.47, 10.0], [8.96, 2.72, 4.22], [7.37, 10.12, 11.15], [1.03, 5.18, 4.31], [11.04, 5.21, 7.55], [1.34, 8.38, 2.33], [7.14, 3.24, 7.75], [4.71, 2.12, 4.12], [1.43, 11.4, 7.91], [2.1, 6.04, 11.18], [0.79, 2.79, 10.13], [4.74, 7.67, 1.33], [3.02, 10.58, 4.61], [4.59, 11.38, 1.11], [7.02, 11.04, 3.89], [8.98, 3.63, 11.26], [11.3, 9.41, 10.95]], "Ga": [[10.5, 1.78, 6.85], [4.27, 8.75, 9.84], [6.58, 9.02, 7.42], [11.46, 3.35, 1.87], [9.24, 0.7, 9.61], [9.57, 0.62, 1.28], [10.49, 10.88, 4.32], [1.44, 2.09, 4.96], [9.08, 9.06, 2.26], [5.23, 6.28, 7.45], [6.4, 1.87, 10.54], [7.79, 6.69, 1.65], [2.89, 4.48, 7.04], [10.59, 6.13, 1.08], [5.03, 3.64, 1.22], [4.45, 4.19, 9.77]], "O": [[1.07, 2.36, 0.85], [3.19, 9.54, 2.8], [6.49, 11.05, 1.87], [8.72, 10.44, 9.5], [7.34, 8.44, 2.03], [6.64, 7.27, 6.94], [2.79, 9.45, 8.91], [0.14, 7.35, 4.52], [9.7, 7.23, 2.42], [5.67, 5.48, 9.1], [4.88, 11.47, 4.05], [2.87, 4.26, 8.85], [1.48, 9.68, 0.63], [10.8, 4.95, 5.49], [9.9, 1.01, 4.98], [3.81, 7.21, 10.81], [0.69, 1.18, 6.32], [6.51, 3.21, 0.23], [9.97, 7.77, 6.67], [5.29, 7.07, 3.87], [10.96, 10.24, 6.04], [8.87, 5.99, 0.26], [5.68, 0.24, 10.85], [9.2, 11.02, 2.71], [3.88, 4.36, 11.52], [9.53, 9.12, 4.15], [7.73, 1.77, 9.17], [7.1, 1.64, 3.88], [8.14, 9.88, 6.8], [4.75, 9.44, 0.02], [5.31, 2.66, 9.22], [4.94, 4.46, 2.92], [8.35, 0.61, 11.46], [10.97, 4.44, 0.12], [11.4, 5.13, 2.47], [0.21, 7.39, 0.36], [2.41, 3.5, 5.58], [2.61, 6.79, 1.63], [3.35, 0.56, 7.0], [8.33, 4.6, 9.38], [2.64, 1.06, 4.0], [0.56, 10.84, 3.42], [11.11, 11.46, 0.53], [3.82, 7.33, 8.04], [11.47, 3.2, 7.84], [10.26, 0.35, 8.03], [0.43, 3.02, 3.74], [5.98, 1.47, 6.63], [7.54, 5.42, 2.98], [1.13, 7.25, 9.29], [4.55, 4.98, 6.42], [5.37, 10.24, 6.65], [1.57, 0.88, 9.67], [4.54, 2.02, 2.01], [9.84, 2.32, 2.01], [8.96, 2.84, 6.56], [6.35, 6.41, 0.36], [9.49, 9.25, 0.47], [6.01, 8.98, 9.19], [10.31, 2.1, 10.27], [1.56, 5.88, 6.95]], "Te": [[5.08, 0.27, 7.72], [9.89, 9.66, 7.47], [9.83, 7.28, 4.75], [6.04, 5.45, 4.15], [2.04, 7.88, 7.8]]}}, "density": {"method": "The volume that VASP's r²SCAN+rVV10 gave after the learned potential's quench.", "known_error": "It was 4% from the measured density (root mean square) in 45 oxide glasses and dense films.", "g_per_cm3": 7.01}, "thermal_conductivity": {"method": "Calculated by the harmonic theory of Allen and Feldman, in r²SCAN+rVV10 without spin, by our plane-wave PAW DFT code. That relaxed the cell's atoms again at its volume, to 0.003 eV/Å, and found its force constants by perturbation theory, at 500 eV and Γ. They were interpolated to 4×4×4 wavevectors, with the long-ranged forces of the Born charges. A mode's diffusivity sums its couplings to the others by the heat flux, and we gave that sum's delta function a Gaussian's standard deviation of 0.88 meV, which is four spacings of the lower half of the modes. The modes have Bose–Einstein statistics, and the structure is frozen at every temperature. Anharmonicity, the long free paths of sound waves, any electrons' heat and a film's interfaces are left out.", "known_error": "It usually reads low, and it failed its check on films. For about 55 bulk oxide glasses at room temperature, it gave a median 0.8 of the measured value, and 0.65 to 1.1 for eight in ten. About a quarter of those were measured as diffusivities, which we multiplied by our own heat capacities. For 19 oxide and nitride films the median was 0.8 too, but that range was 0.5 to 1.6, and it predicted the changes between one laboratory's films no better than assuming none. In–Zn and In–Ga–Zn oxides read 0.45 to 0.75, and no oxide of Hf or Zr could be checked. Other temperatures are nearly unchecked, and the cold values can be much lower still, as Si₃N₄'s was at 100 K.", "at_300_k_w_per_m_k": 0.493, "along_x_y_and_z_at_300_k_w_per_m_k": [0.465, 0.512, 0.502], "by_temperature_w_per_m_k": {"100 K": 0.278, "150 K": 0.363, "200 K": 0.422, "250 K": 0.464, "300 K": 0.493, "400 K": 0.528, "500 K": 0.548, "600 K": 0.559}}, "dielectric_response": {"method": "Perturbation theory in r²SCAN+rVV10 by our DFT code, on a shifted 2×2×2 mesh, with the ions' part from the harmonic modes at Γ. One soft mode can dominate that part in a cell.", "known_error": "These weren't themselves checked against measurements. In 356 oxide cells both constants were a median 2% above those of a method in VASP, whose static constant erred by about 25% against measured oxides. That one was 1.6 to 1.8 times too high for five of nine films with much La or Zr, and only 0.4 to 0.6 of the four highest measured constants, those of Nb₂O₅, SrTa₂O₆, LaLuO₃ and a bismuth borate.", "electronic_dielectric_constant": 4.5, "static_dielectric_constant": 25.5, "mean_born_charges_e": {"Bi": 3.95, "Ga": 3.05, "O": -2.27, "Te": 3.74}}, "run_times": ["r²SCAN+rVV10 relaxation, perturbation theory with a field and Allen–Feldman sums in our DFT code (100 atoms): 781 s on 16 vCPUs (AMD EPYC)."]}